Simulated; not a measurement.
{"formula": "Li2CrF6", "space_group": "P2_1/c", "property": "Bader charges", "method": {"name": "r²SCAN+U (U = 1 eV on Cr), with Bader's analysis of the density", "program": "our DFT code", "known_error": "In our tests on over 100 crystals, our DFT code's and VASP's mean charges of an element differed by 0.01 e in the median, and by about 0.3 e at most, in perchlorates, where our DFT code's match a calculation with all the electrons."}, "notes": ["Sites are numbered by element in the order of the structure's list, and are given only where an element's atoms differ by 0.05 e or more.", "A Bader charge is not an oxidation state: in a salt it's usually smaller, and in an alloy it also counts how the atoms share the space.", "Our own script averages the atoms' charges, and gives any maximum of the density on a bond between two like atoms of a non-metal or metalloid to those atoms.", "The remaining notes are on the crystal's structure and ground state.", "In our tests on five chlorides and bromides, the gap in r²SCAN with a U was up to 1.5 eV too narrow. We have tested no fluoride, whose gap may be several eV too narrow.", "r²SCAN+U can choose the wrong magnetic order, or give one to a crystal that really has none."], "caution": "The crystal's structure or ground state is in some doubt; see the notes after the results.", "values": {"mean_charges_e": {"Li": 0.92, "Cr": 2.34, "F": -0.7}, "charges_of_unlike_sites_e": {"F1": -0.68, "F2": -0.68, "F3": -0.73}, "mean_basin_volumes_Å3": {"Li": 2.9, "Cr": 6.3, "F": 13.3}}, "structure": {"cell": {"a": 4.56, "b": 4.562, "c": 9.878, "beta": 116.67}, "sites": [["Li", "4e", 0.3462, -0.0015, 0.3348], ["Cr", "2a", 0, 0, 0], ["F", "4e", 0.0428, 0.6919, 0.349], ["F", "4e", 0.2799, 0.2185, 0.4988], ["F", "4e", 0.348, 0.6941, 0.655]], "relaxed_in": "r²SCAN+U (U = 1 eV on Cr)", "starting_structure": "a calculated one from the Materials Project"}, "ground_state": {"method": "r²SCAN+U", "program": "our DFT code", "energy_above_hull_meV_per_atom": 0, "magnetic_order": "ferromagnetic", "kind_of_order_is_decided_in_this_method": false}, "notes_on_the_results": {"notes": ["The remaining notes are on the crystal's structure and ground state.", "The magnetic order is undecided, since the lowest states are too close to rank with confidence."]}, "run_times": {"this_property": ["Our DFT code, r²SCAN+U single point with Bader charges (18 atoms, 224 k-points, spin-polarised): 31 s on 16 vCPUs (AMD EPYC)."]}}